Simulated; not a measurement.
{"formula": "CaY2SnN", "space_group": "P4/mmm", "property": "Mössbauer parameters", "of": {"nucleus": "119Sn"}, "method": {"name": "r²SCAN", "program": "dft", "known_error": "In our tests its isomer shifts missed 27 measured ones by 0.12 mm/s on average, and its splittings were typically a quarter off, and too large for tin(II)."}, "notes": ["The parameters are for atoms at rest. Velocities are for the γ ray of 23.87 keV. The splitting has the sign of eQVzz, for the excited level's tabulated quadrupole moment Q of −132 mb (Stone, IAEA, INDC(NDS)-0833, 2021).", "The isomer shift is against CaSnO₃ or SnO₂, from the density at the nucleus by a straight line that is fitted to the measured shifts of 27 sites. How well it ranks similar crystals hasn't been tested.", "Spin–orbit coupling is left out, which can move the gradients at and beside Sn. In our tests it moved some heavy elements' by next to nothing, and Bi's in Bi₂Se₃ by over half."], "structure": {"cell": {"a": 4.79, "c": 4.842}, "sites": [["Ca", "1a", 0, 0, 0], ["Y", "2e", 0, 0.5, 0.5], ["Sn", "1c", 0.5, 0.5, 0], ["N", "1b", 0, 0, 0.5]], "relaxed_in": "r²SCAN", "starting_structure": "a calculated one from the Alexandria database"}, "values": {"sites": {"Sn": {"isomer_shift_mm_per_s": 1.63, "quadrupole_splitting_mm_per_s": -0.2, "Vzz_1e21_V_per_m2": 2.41, "asymmetry": 0, "Vzz_axis": "along c"}}}, "ground_state": {"method": "r²SCAN", "program": "dft", "energy_above_hull_meV_per_atom": 52, "magnetic_order": "none"}, "notes_on_the_results": {"notes": ["By Löwdin's projections, Sn's valence shell holds 1.35 s and 3.38 p electrons, of which the p orbital along the axis of Vzz holds 1.10 electrons, and the two across it 1.14 each on average. These counts move charge from anions to cations, so they compare only between sites with like neighbours, and to about 0.03 electron. In our tests an imbalance of under 0.2 electron followed the gradient poorly. In a few test crystals an s electron was worth about +3.6 mm/s of shift, and a p electron −0.4."]}, "run_times": {"this_property": ["r²SCAN single point with electric field gradients, 2 runs (5 atoms): 13 s (1,694 k-points) and 27 s (3,456 k-points) on 4 vCPUs (AMD EPYC).", "r²SCAN single point (5 atoms, 768 k-points): 17 s on 4 vCPUs (Intel Xeon).", "Together these used 3.8 vCPU-minutes."]}}